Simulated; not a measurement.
{"kind": "a ferroelectric domain wall in a random alloy", "material": "PbTi₀.₈₃₃Zr₀.₁₆₇O₃", "phase": "the tetragonal perovskite (P4mm), whose non-polar parent is cubic", "condition": "on its own relaxed lattice", "wall": "180° wall on (100)", "method": "Plane-wave PAW DFT at 0 K, with no applied field and no zero-point energy, in the DFT code, whose builds are named with the runs below. The main method is r²SCAN+rVV10, on whose forces the structures were relaxed. The periodic cell has 180 sites and two walls, and is 35 Å long. It holds one random arrangement (number 2), with the guests spread evenly over the planes, and its lattice is the single domain's, relaxed in the host's shape. The wall's energy is the mean of four walls, from two cells in which the domains have changed places, so that the alloy's local preference for either domain cancels. One wall was then put at four places, 3.9 Å apart, which climbing elastic bands join, with the wall held flat, so that all the rows of atoms in one plane reverse together. A wall that moves row by row meets lower barriers. The learned potential PET-MAD proposed starts and steps. It relaxed 6 shaken copies of each single domain, 11 of each place of the wall and several starting paths for each band, and DFT tried the lowest. A copy of a single domain in which a row had reversed wasn't counted, though in a rich alloy one can be lower. The values in r²SCAN, PBEsol, LDA and HSE06 are single points on the main method's structures, which tend to agree better than separate relaxations would. In one test such points' barriers in the LDA and HSE06 changed by 15 mJ/m² with the cell's length, or about a fifth of a typical 180° wall's. The DFT code's energies are on a shifted 3×3×1 k-mesh, where the relaxations and the images of the bands had 2×2×1, at a cutoff of 540 eV (510 in HSE06). Its search for lower electronic states was on for each of those points, which were closed shells, without spin.", "numerical_checks": "One arrangement in a small cell is only a sample. Along one series of AlScN the wall's energy strayed from a smooth trend by up to about 20%. Barriers hold only for the cell that is named, since in AlN eight lone defects' effects on one changed by 100% of their mean size, on average, in a cell of twice the area.", "series": ["The 180° wall on (100), in PbTiO₃ alloyed with Zr, in arrangement 2, changing the share of its Ti that is replaced", "The 180° wall on (100), in PbTiO₃ with about 17% of its Ti replaced, in arrangement 2, changing the guests"], "lab_check": "No measured barrier or binding energy was found, nor any directly measured wall energy, so those are unchecked. The check on walls' widths was missed. In the main method PbTiO₃'s 90° wall has a width 2ξ of 3.5 Å, against 10 to 15 Å imaged at room temperature (65 to 77% less), and its energy of 70 mJ/m² is 40% above an estimate from those images (both as quoted in arXiv:cond-mat/0109257). Its 180° wall on SrTiO₃'s lattice goes from −90% to +90% in 1.4 cells, against 2 to 3 (arXiv:2209.01912). BaTiO₃'s 90° wall couldn't be compared, since its unstrained tetragonal phase is unstable at 0 K. PbTiO₃'s c/a is 1.086 in the main method and 1.167 in plain r²SCAN, against 1.064 at room temperature (2 and 10% more; doi:10.1107/S2052520616005114). Fe paired with an oxygen vacancy pins walls more than Nb does, as the hardening of PZT suggests (PMC5458888).", "doubts": ["Some of these results are doubtful; see the notes after them."], "wall_energy_mJ_per_m2": {"r²SCAN+rVV10": 176, "r²SCAN": 178, "PBEsol": 162, "LDA": 175, "HSE06": 190}, "mean_barrier_of_the_three_steps_in_both_directions_mJ_per_m2": {"r²SCAN+rVV10": 87, "r²SCAN": 89, "PBEsol": 86, "LDA": 93, "HSE06": 102}, "agreement": "The methods agree on the sign of the wall's energy, and span 15% of the largest value. The methods agree on the sign of the mean barrier to one step of the wall, and span 16% of the largest value.", "frame": "The wall lies in the xy plane, with the domain A above it and B below, and a step moves it upwards, so that B grows. From the non-polar parent, A's cations are shifted against its anions towards +x, and B's towards −x, and at a 90° wall both towards +z as well. A row is a line of atoms along x.", "steps": [{"band": 1, "cations_in_the_rows_that_reverse": {"Ti": 3, "Zr": 1, "Pb": 4}, "barrier_upwards_and_downwards_eV": {"r²SCAN+rVV10": [0.245, 0.369], "r²SCAN": [0.252, 0.381], "PBEsol": [0.25, 0.364], "LDA": [0.255, 0.4], "HSE06": [0.278, 0.435]}}, {"band": 2, "cations_in_the_rows_that_reverse": {"Pb": 8, "Zr": 1, "Ti": 3}, "barrier_upwards_and_downwards_eV": {"r²SCAN+rVV10": [0.371, 0.239], "r²SCAN": [0.383, 0.247], "PBEsol": [0.365, 0.244], "LDA": [0.405, 0.251], "HSE06": [0.442, 0.279]}}, {"band": 3, "cations_in_the_rows_that_reverse": {"Pb": 8, "Ti": 4}, "barrier_upwards_and_downwards_eV": {"r²SCAN+rVV10": [0.435, 0.474], "r²SCAN": [0.448, 0.488], "PBEsol": [0.435, 0.471], "LDA": [0.465, 0.514], "HSE06": [0.514, 0.563]}}], "in_r²SCAN+rVV10": {"lattice_Å": {"a": 3.922, "c": 4.189}, "shift_between_the_domains_as_a_share_of_the_pure_host's": 0.957, "wall's_area_in_the_cell_Å2": 65.7, "pure_host's_wall_energy_mJ_per_m2": 222, "bonds_and_charges": {"about": "An ion's neighbours are the counter-ions within 1.27 times the mean of its three shortest bonds.", "in_a_single_domain": {"Pb": {"ions_by_number_of_neighbours": {"8": 28, "9": 4, "12": 4}, "shortest_mean_longest_bond_Å": [2.473, 2.697, 3.193], "least_and_most_Bader_charge": [1.4, 1.43]}, "O": {"least_and_most_Bader_charge": [-1.34, -1.17]}, "Ti": {"ions_by_number_of_neighbours": {"5": 15, "6": 15}, "shortest_mean_longest_bond_Å": [1.75, 1.971, 2.41], "least_and_most_Bader_charge": [2.29, 2.33]}, "Zr": {"ions_by_number_of_neighbours": {"6": 6}, "shortest_mean_longest_bond_Å": [1.954, 2.104, 2.405], "least_and_most_Bader_charge": [2.62, 2.63]}}, "within_2.9_Å_of_the_walls": {"Pb": {"ions_by_number_of_neighbours": {"12": 8}, "shortest_mean_longest_bond_Å": [2.504, 2.851, 3.268], "least_and_most_Bader_charge": [1.42, 1.43]}, "O": {"least_and_most_Bader_charge": [-1.32, -1.2]}, "Ti": {"ions_by_number_of_neighbours": {"5": 5, "6": 8}, "shortest_mean_longest_bond_Å": [1.794, 1.974, 2.393], "least_and_most_Bader_charge": [2.3, 2.33]}, "Zr": {"ions_by_number_of_neighbours": {"6": 3}, "shortest_mean_longest_bond_Å": [2.021, 2.099, 2.326], "least_and_most_Bader_charge": [2.64, 2.65]}}}}, "gap_on_the_k-mesh,_which_misses_Γ,_in_a_single_domain_and_with_the_walls_eV": {"r²SCAN+rVV10": [2.42, 2.5], "HSE06": [3.33, 3.41]}, "structure_in_r²SCAN+rVV10": {"about": "The atoms within 2.9 Å of the plane where the domains were joined, in Å.", "cell": [[8.377, 0.0, 0.0], [0.0, 7.844, 0.0], [-0.017, -0.001, 35.331]], "atoms": ["Ti 1.870 5.872 -1.983", "O 0.059 5.946 -1.968", "O 2.257 -0.064 -2.061", "Zr 1.982 1.948 -1.935", "O -0.037 2.013 -1.880", "O 2.224 4.017 -2.053", "Ti 6.140 5.815 -1.992", "O 4.348 5.920 -1.951", "O 6.374 0.039 -1.949", "Ti 6.151 1.903 -1.995", "O 4.307 2.010 -1.913", "O 6.368 3.957 -1.965", "Pb -0.191 -0.210 -0.028", "O 2.078 5.983 -0.093", "Pb -0.146 3.662 0.039", "O 2.072 2.066 0.102", "Pb 4.266 -0.268 -0.060", "O 6.292 5.996 -0.010", "Pb 4.326 3.711 0.016", "O 6.237 2.086 0.021", "Zr 2.162 5.873 1.946", "O -0.162 5.933 1.935", "O 1.917 0.097 2.066", "Ti 2.269 1.953 1.980", "O -0.202 2.005 1.966", "O 1.894 3.862 2.084", "Ti 6.369 5.829 1.992", "O 4.181 5.942 1.898", "O 6.159 0.037 1.975", "Ti 6.384 1.896 1.990", "O 4.080 2.025 1.978", "O 6.145 3.966 1.970"]}, "notes_on_the_results": {"doubts": ["As those two cells relaxed, 1 of their 72 rows moved by over a third of a reversal, so the walls aren't all flat."]}, "run_times": ["r²SCAN+rVV10 relaxation of the unit cell, with starts or steps proposed by the learned potential PET-MAD, and its Berry phases (5 atoms): 31 s on 8 vCPUs (AMD EPYC).", "r²SCAN+rVV10 relaxations and elastic bands of a clean wall in the DFT code, with starts or steps proposed by the learned potential PET-MAD (45 atoms): 1,004 s on 8 vCPUs (AMD EPYC).", "r²SCAN+rVV10 single points, with a search for lower electronic states (45 atoms): 272 s on 8 vCPUs (AMD EPYC).", "r²SCAN+rVV10 relaxations of the alloy's two single domains, in the DFT code, with starts or steps proposed by the learned potential PET-MAD (180 atoms): 477 s on 16 vCPUs (AMD EPYC).", "r²SCAN+rVV10 relaxations of the alloy with the wall at one place, in the DFT code, with starts or steps proposed by the learned potential PET-MAD, 5 runs (180 atoms): 411 to 877 s each on 16 vCPUs (AMD EPYC, Intel Xeon).", "r²SCAN+rVV10 elastic bands of one step of the wall, in the DFT code, with starts or steps proposed by the learned potential PET-MAD, 3 runs (180 atoms): 1,507 to 2,761 s each on 16 vCPUs (AMD EPYC).", "r²SCAN+rVV10 single points, with a search for lower electronic states (180 atoms): 3,998 s on 16 vCPUs (AMD EPYC 9755).", "r²SCAN single points, with a search for lower electronic states (180 atoms): 4,108 s on 16 vCPUs (AMD EPYC 9755).", "PBEsol single points, with a search for lower electronic states (180 atoms): 1,361 s on 16 vCPUs (AMD EPYC 9755).", "LDA single points, with a search for lower electronic states (180 atoms): 1,027 s on 16 vCPUs (Intel Xeon 6975P-C).", "HSE06 single points, with a search for lower electronic states (180 atoms): 466 s on one H100."]}